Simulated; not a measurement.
{"formula": "La2Mn2Se5", "space_group": "Ima2", "property": "Bader charges", "method": {"name": "r²SCAN+rVV10, with Bader's analysis of the density", "program": "our DFT code", "known_error": "In our tests on over 100 crystals, our DFT code's and VASP's mean charges of an element differed by 0.01 e in the median, and by about 0.3 e at most, in perchlorates, where our DFT code's match a calculation with all the electrons."}, "notes": ["A Bader charge is not an oxidation state: in a salt it's usually smaller, and in an alloy it also counts how the atoms share the space.", "Our own script averages the atoms' charges, and gives any maximum of the density on a bond between two like atoms of a non-metal or metalloid to those atoms.", "The remaining notes are on the crystal's structure and ground state.", "Without a U, the gap in r²SCAN+rVV10 of a compound with moments on an open d shell can be several times too narrow.", "r²SCAN+rVV10 can choose the wrong magnetic order, or give one to a crystal that really has none."], "structure": {"cell": {"a": 18.657, "b": 7.416, "c": 6.878}, "sites": [["La", "8c", 0.1029, 0.0456, 0], ["Mn", "4a", 0, 0, 0.4734], ["Mn", "4b", 0.25, 0.5871, 0.0491], ["Se", "4b", 0.25, 0.5935, 0.4186], ["Se", "8c", 0.0221, 0.7349, 0.2387], ["Se", "8c", 0.1438, 0.0811, 0.4278]], "relaxed_in": "r²SCAN+rVV10", "starting_structure": "a calculated one from the Alexandria database"}, "values": {"mean_charges_e": {"La": 1.86, "Mn": 1.12, "Se": -1.19}, "mean_basin_volumes_Å3": {"La": 22.6, "Mn": 13.3, "Se": 33.2}}, "ground_state": {"method": "r²SCAN+rVV10", "program": "our DFT code", "energy_above_hull_meV_per_atom": 102, "magnetic_order": "antiferromagnetic"}, "run_times": {"this_property": ["Our DFT code, r²SCAN+rVV10 single point with Bader charges (36 atoms, 48 k-points, spin-polarised): 1.9 min on 16 vCPUs (AMD EPYC)."]}}